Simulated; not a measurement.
{"formula": "CsKFeBr4", "space_group": "P-1", "property": "band gap", "method": {"name": "HSE06, without phonons or spin–orbit coupling", "program": "dft", "known_error": "In our tests on 44 magnetic insulators of 3d metals, HSE06 missed the measured gap, mostly an edge of absorption, by 0.7 eV on average, and was usually too wide."}, "notes": ["Whether the gap is direct is judged in the zone of the magnetic cell, which is twice as large as the crystal's primitive cell and folds its bands.", "Excitations within a partly filled d shell can absorb light far below this gap.", "The remaining notes are on the crystal's structure and ground state.", "r²SCAN+U+rVV10 can choose the wrong magnetic order, or give one to a crystal that really has none.", "With a U, an order of the d orbitals can distort a crystal far more than it really does."], "structure": {"cell": {"a": 6.661, "b": 7.582, "c": 9.876, "alpha": 89.33, "beta": 75.15, "gamma": 87.82}, "sites": [["Cs", "2i", 0.2237, 0.2511, 0.0883], ["K", "2i", 0.3396, 0.7714, 0.4661], ["Fe", "2i", 0.1106, 0.2507, 0.7086], ["Br", "2i", 0.17, 0.2328, 0.4526], ["Br", "2i", 0.2427, 0.7469, 0.1452], ["Br", "2i", 0.293, 0.9859, 0.77], ["Br", "2i", 0.2953, 0.5095, 0.748]], "relaxed_in": "r²SCAN+U+rVV10 (U = 2.5 eV on Fe)", "starting_structure": "a calculated one from the Alexandria database"}, "values": {"band_gap_eV": 3.56, "gap_type": "direct", "least_direct_gap_eV": 3.56, "sizes_of_the_largest_moments_within_atomic_spheres_μB": {"Fe": 3.52}}, "ground_state": {"method": "r²SCAN+U+rVV10", "program": "dft", "energy_above_hull_meV_per_atom": 34, "band_gap_eV": 2.87, "magnetic_order": "antiferromagnetic"}, "notes_on_the_results": {"notes": ["The remaining notes are on the crystal's structure and ground state.", "The crystal's relaxation began in space group P2_1/m with 14 atoms in the primitive cell, and didn't keep that symmetry."]}, "run_times": {"this_property": ["HSE06 single point with band energies (28 atoms, 8 k-points, bands at 5 k-points, spin-polarised): 89 s on 32 vCPUs (Intel Xeon)."]}}